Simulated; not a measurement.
{"formula": "Zr10Ge6C", "space_group": "P-31m", "property": "phonon-limited electrical resistivity", "method": {"name": "Harmonic phonons and their coupling to the electrons by linear response in r²SCAN, without spin–orbit coupling, and then the Boltzmann equation, whose result our own script scales to the converged plasma energy", "program": "dft", "known_error": "In our tests it gave 0.35 to 1.6 times the measured resistivities of 37 compounds, and typically 0.85 times."}, "notes": ["The mesh of phonons stands for a supercell 11 Å wide. The electrons' smearing of 0.4 eV, with which the phonons were calculated, can hide a weak charge-density wave. For the sums over the Fermi surface, the phonons and their coupling were interpolated onto a much denser mesh.", "The resistivity that is given without an axis is the inverse of the conductivity's mean over directions, the mean free path is a mean too, and the plasma energy a root mean square.", "The mean free path isn't scaled to the converged plasma energy, and its convergence with the mesh for the Fermi surface wasn't checked. With an eighth of the points on the mesh for the Fermi surface, the resistivity comes out within 1%, and the wire's differs by under 1%. The full mesh's density of states is within 3% of the converged one. The phonons' own mesh wasn't refined.", "In our tests on 20 superconductors, λ in r²SCAN was typically 1.5 times the value inferred from experiment."], "structure": {"cell": {"a": 8.046, "c": 5.661}, "sites": [["Zr", "2c", "1/3", "2/3", 0], ["Zr", "2d", "1/3", "2/3", 0.5], ["Zr", "6k", 0.2398, 0, 0.24], ["Ge", "6k", 0.396, 0, 0.7478], ["C", "1a", 0, 0, 0]], "relaxed_in": "r²SCAN", "starting_structure": "a guess, made by putting other elements into another crystal's structure, and relaxing or resizing it with learned potentials"}, "values": {"resistivity_300K_microohm_cm": 74, "resistivity_by_axis_300K_microohm_cm": {"a": 130, "c": 41}, "resistivity_rise_300K_percent_per_K": 0.36, "resistivity_77K_microohm_cm": 12, "resistivity_of_8nm_wire_along_best_of_three_axes_300K_microohm_cm": 49, "current_weighted_mean_free_path_300K_nm": 4.3, "drude_lifetime_300K_fs": 12, "electronic_thermal_conductivity_by_wiedemann_franz_300K_W_per_m_K": 9.9, "plasma_energy_eV": 2.3, "plasma_energy_by_axis_eV": {"a": 1.8, "c": 3.2}, "root_mean_square_fermi_speed_1e6_m_per_s": 0.3, "states_of_both_spins_at_fermi_level_per_eV_per_atom": 0.43, "electron_phonon_coupling_lambda": 0.37, "transport_electron_phonon_coupling": 0.39, "phonon_energy_below_which_half_of_the_transport_coupling_lies_meV": 16, "phonon_energy_below_which_half_of_the_resistivity_at_77K_lies_meV": 14}, "ground_state": {"method": "r²SCAN", "program": "dft", "energy_above_hull_meV_per_atom": 0, "magnetic_order": "none"}, "notes_on_the_results": {"notes": ["In μΩ cm, the resistivity is 1207 times the transport coupling, λ_tr, over the square of the plasma energy in eV, times 0.95 for how fully 300 K excites the phonons, and times 0.90 for the rest: the current favours the states that scatter least, and the bands change within kT of the Fermi level. The rise with temperature and the value at 77 K are by Ziman's formula, which at 77 K lay 10 to 80% above the full Boltzmann equation in our tests.", "The wire is a square one along c, the best of three directions at right angles, whose walls scatter every electron diffusely. Wires in other directions may differ: in our two tests on cubic metals, they gave up to 7% more in NiAl, and about twice as much in ReO₃."]}, "run_times": {"this_property": ["r²SCAN single point (17 atoms, 36 k-points): 17 s on 4 vCPUs (Intel Xeon).", "r²SCAN single point (17 atoms, 324 k-points): 15 s on 16 vCPUs (Intel Xeon).", "r²SCAN relaxation (17 atoms, 175 k-points, 3 steps): 12 s on 16 vCPUs (Intel Xeon).", "r²SCAN DFPT electron–phonon coupling with its ground state, Boltzmann resistivity and Eliashberg equations (17 atoms, 6×6×6 k-mesh, 2×2×2 q-mesh, 16×16×16 fine k- and q-mesh): 30 min on 60 vCPUs (Intel Xeon).", "Together these used 30 vCPU-hours."]}}